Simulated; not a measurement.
{"formula": "GdRu2", "space_group": "P6_3/mmc", "property": "Bader charges", "method": {"name": "r²SCAN, with Bader's analysis of the density", "program": "our DFT code", "known_error": "In our tests on over 100 crystals, our DFT code's and VASP's mean charges of an element differed by 0.01 e in the median, and by about 0.3 e at most, in perchlorates, where our DFT code's match a calculation with all the electrons."}, "notes": ["A Bader charge is not an oxidation state: in a salt it's usually smaller, and in an alloy it also counts how the atoms share the space.", "Our own script averages the atoms' charges, and gives any maximum of the density on a bond between two like atoms of a non-metal or metalloid to those atoms.", "Electrons between the atoms, as in an electride, count as an atom's unless the density has a maximum there.", "The remaining notes are on the crystal's structure and ground state.", "r²SCAN can give a metal moments that are too large, or that the real one lacks, and can choose the wrong order."], "caution": "The crystal's structure or ground state is in some doubt; see the notes after the results.", "values": {"mean_charges_e": {"Gd": 1.43, "Ru": -0.72}, "mean_basin_volumes_Å3": {"Gd": 16.2, "Ru": 18.8}}, "structure": {"cell": {"a": 5.271, "c": 8.928}, "sites": [["Gd", "4f", "1/3", "2/3", 0.0665], ["Ru", "2a", 0, 0, 0], ["Ru", "6h", 0.83, 0.66, 0.25]], "relaxed_in": "r²SCAN", "starting_structure": "a calculated one from the Open Quantum Materials Database"}, "ground_state": {"method": "r²SCAN", "program": "our DFT code", "energy_above_hull_meV_per_atom": 0, "magnetic_order": "ferrimagnetic"}, "notes_on_the_results": {"notes": ["The remaining notes are on the crystal's structure and ground state.", "Learned potentials relaxed some other structures of this formula and put them higher, and DFT didn't calculate them, so one may still be lower."]}, "run_times": {"this_property": ["Our DFT code, r²SCAN single point with Bader charges (12 atoms, 600 k-points, spin-polarised): 52 s on 16 vCPUs (AMD EPYC)."]}}